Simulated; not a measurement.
{"formula": "Hf5Sb", "space_group": "C2/m", "property": "relaxed structure and formation energy", "method": {"name": "r²SCAN", "program": "dft", "known_error": "On alloys and other crystals with few anions or none in our tests, it missed measured formation enthalpies by 0.05 eV per atom and volumes by 1.5% on average. Its competing phases and elements may have used any of our builds. Put on one zero, their energies agreed within 0.13 meV per atom in nine of ten, but about one magnetic run in fifty ended in another state."}, "notes": ["A learned potential took the relaxation's first steps, and DFT finished it. No distortion of lower symmetry was looked for, except any that an order of spins or orbitals brings, so the crystal may be unstable against one.", "The values with spin–orbit coupling rest on a further run, with no atom moved. All the others leave it out.", "The hull is built from a list of measured and predicted phases of these elements, in the same method. Most of those were relaxed by a learned potential and then loosely by DFT, which in a few left the potential's cell as it was.", "In our tests the cohesive energies of 22 transition metals missed by 0.4 eV per atom on average, and a compound carries its elements' errors in proportion.", "The states at the Fermi level are averaged over about 0.1 eV.", "A label such as Hf1 counts that element's sites, in the structure's order.", "The formation energy is relative to hcp Hf and rhombohedral Sb.", "Our list of phases has no other structure of this formula, so none was compared."], "values": {"formation_energy_eV_per_atom": -0.218, "energy_above_hull_meV_per_atom": 75, "cohesive_energy_eV_per_atom": 5.94, "band_gap_eV": 0.0, "states_at_fermi_level_per_eV_per_atom": 0.75, "unenhanced_sommerfeld_coefficient_mJ_per_K2_per_mol_of_atoms": 1.76, "density_g_per_cm3": 12.79, "volume_Å3_per_atom": 21.95, "magnetic_order": "none", "formation_energy_with_spin_orbit_eV_per_atom": -0.218, "band_gap_with_spin_orbit_eV": 0.0, "states_at_fermi_level_with_spin_orbit_per_eV_per_atom": 0.76, "dimensions_of_bonding": 3, "is_polar": false, "nearest_neighbours_Å": {"Hf–Hf": 3.03, "Hf–Sb": 3.1}, "neighbours": {"Hf1": "10 Hf (4 at 3.08, 4 at 3.10 and 2 at 3.27 Å) and 2 Sb at 3.27 Å [cuboctahedron]", "Hf2": "10 Hf at 3.03 to 3.33 Å and 2 Sb at 3.12 Å [cuboctahedron]", "Hf3": "9 Hf at 3.07 to 3.33 Å and 3 Sb (2 at 3.10 and 1 at 3.27 Å) [cuboctahedron]", "Sb": "12 Hf (4 at 3.10, 4 at 3.12 and 4 at 3.27 Å) [cuboctahedron]"}, "lowest_mixture_of_other_formulas": [{"formula": "Hf3Sb", "space_group": "I-4", "share_of_atoms": 0.667, "formation_energy_eV_per_atom": -0.439, "structure_is_from": "the Materials Project"}, {"formula": "Hf", "share_of_atoms": 0.333}], "energy_above_that_mixture_meV_per_atom": 75}, "structure": {"cell": {"a": 10.386, "b": 4.075, "c": 6.546, "beta": 108.1}, "sites": [["Hf", "2a", 0, 0, 0], ["Hf", "4i", 0.3311, 0, 0.1603], ["Hf", "4i", 0.3311, 0, 0.668], ["Sb", "2c", 0, 0, 0.5]], "relaxed_in": "r²SCAN", "before_relaxation": {"source": "a calculated one from the Alexandria database", "space_group": "C2/m", "cell": {"a": 10.386, "b": 4.1, "c": 6.546, "beta": 108.09}, "sites": [["Hf", "2a", 0, 0, 0], ["Hf", "4i", 0.3307, 0, 0.1601], ["Hf", "4i", 0.3313, 0, 0.6684], ["Sb", "2c", 0, 0, 0.5]]}}, "notes_on_the_results": {"notes": ["No lower state came from starting with parallel or opposed spins."]}, "run_times": {"relaxation_and_ground_state": ["The learned potential PET-MAD, first guess at the structure, which DFT may not use (6 atoms): 11 s on 4 vCPUs (Intel Xeon).", "r²SCAN single point, 9 runs (6 atoms): from 7 s (288 k-points, light settings) to 31 s (672 k-points) on 4 vCPUs (AMD EPYC), summing to 2.6 min.", "r²SCAN single point, 3 runs (12 atoms, spin-polarised, light settings): from 11 s to 16 s (both of those: 120 k-points) on 16 vCPUs (AMD EPYC), summing to 41 s.", "r²SCAN relaxation (6 atoms, 288 k-points, 6 steps): 11 s on 16 vCPUs (AMD EPYC).", "r²SCAN single point with band energies (6 atoms, 400 k-points, bands at 514 k-points): 18 s on 16 vCPUs (AMD EPYC).", "r²SCAN single point with density of states (6 atoms, 192 k-points, 1,536-point k-mesh for the density of states): 14 s on 16 vCPUs (AMD EPYC).", "r²SCAN+SOC single point with density of states (6 atoms, 192 k-points, 1,536-point k-mesh for the density of states): 43 s on 16 vCPUs (AMD EPYC).", "Together these used 45 vCPU-minutes."]}}